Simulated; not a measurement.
{"material": "CaZr₀.₂₅Hf₀.₇₅O₃/YScO₃ on CaZr₀.₂₅Hf₀.₇₅O₃(001)", "family": "junctions of perovskite oxides", "design": {"substrate": "CaZr0.25Hf0.75O3", "face": "001", "first": "CaZr0.25Hf0.75O3", "second": "YScO3"}, "junction": "CaZr₀.₂₅Hf₀.₇₅O₃/YScO₃ on CaZr₀.₂₅Hf₀.₇₅O₃(001)", "structure": "perovskite", "substrate": "CaZr₀.₂₅Hf₀.₇₅O₃", "face": "(001)", "method": {"program": "dft", "version": "0.2.0 for most permittivities and relaxations of superlattices", "settings": "PAW at 520 eV. Each layer is relaxed in r²SCAN as a strained bulk crystal. Its band edges are those of a dielectric-dependent hybrid, which is PBE0 with its share of exact exchange set once to the inverse of the layer's electronic permittivity in r²SCAN. r²SCAN adds the shifts from a finer k-mesh and from spin–orbit coupling. The potentials at the atoms of an r²SCAN superlattice line up the two layers, whose middles are held while the interfaces relax, and the barriers are the mean of its two interfaces'."}, "check_against_measurements": {"summary": "The barrier for holes was compared with five measured junctions (Schafranek et al., 2011; Treske et al., 2015; Baniecki et al., 2017; Kim et al., 2019; Hoffmann et al., 2026), which are too few for a verdict. Two of the five are photoemission values that their authors think 0.3 and 0.4 eV too small, and two more junctions were left out since laboratories disagree. Its mean error was 0.58 eV in a value, more than the measured values' mean size of 0.34 eV, and 0.43 eV in a change between two junctions, which beats predicting no change (0.73 eV) only through one of the five. Two barriers calculated as 1.1 eV were measured as 0.16 and 0.30 eV, and one calculated as −0.54 eV as 0.15 eV. HSE06, which hadn't been chosen beforehand, did better on the same five, with 0.37 eV in a value and 0.16 eV in a change. The barrier for electrons did worse than predicting no change, with a mean error of 1.2 eV on six junctions, whose values were derived from valence offsets and gaps, or from tunnelling fits that their authors call underestimates (Kim et al., 2017 and 2019; Cho et al., 2021). Alloys and the gaps are unchecked.", "properties": {"barrier for holes": {"bar": "missed, with too few cases, an error in a change of 0.43 eV, against a bar of 0.35 and 0.73 for predicting no change, and an error in a value of 0.58 eV, against a bar of 0.17", "least_change_taken_as_resolved": "0.75 eV"}}, "failed": {"barrier for electrons": "an error in a change of 0.83 eV, against a bar of 0.13 and 0.27 for predicting no change"}}, "warnings": "An alloy is one small ordered cell, the interfaces are undoped, and the atoms don't vibrate. Whether a layer could be grown, or would relax its strain, separate or take another structure, is untested. Each bulk layer keeps a centre of inversion, so a ferroelectric is calculated unpolarised. The superlattice's free planes can polarise. In five junctions with a titanate, barring their moves in the plane changed the r²SCAN line-up by up to 0.05 eV. Relaxed in the DFT code's r²SCAN, eleven alloys' lattice constants lay from 0.1% below to 0.8% above the interpolated ones, so an alloy's strains can be out by that much. Two B cations in equal amounts are in rock-salt order, whose gap may be far from a random alloy's. The layers share an AO plane at one interface and a BO₂ plane at the other, and the barriers are the mean of the two. Those planes leave no charge even where the cations' valences differ, so any electron gas is left out.", "definitions": "The barrier for electrons is the second layer's conduction edge less the first's, and that for holes is the first's valence edge less the second's. Of the four methods, the last is the result, and the only one that the check against measurements speaks of. The substrate only sets the lattice in the plane. Strain is positive under tension, against a lattice that in an alloy is interpolated linearly between calculated ones.", "barriers_from_the_first_layer_into_the_second_eV": {"r²SCAN": {"electrons": 0.464, "holes": -0.513}, "HSE06": {"electrons": 0.638, "holes": -0.543}, "dielectric-dependent hybrid": {"electrons": 0.575, "holes": -0.615}, "that hybrid with spin–orbit coupling": {"electrons": 0.59, "holes": -0.582}}, "calculated_alignment": "staggered (type II)", "layers": [{"material": "CaZr₀.₂₅Hf₀.₇₅O₃", "is_an_ordered_model_of_an_alloy": true, "strains_along_the_cell_vectors_in_the_plane_percent": [0.0, 0.0], "principal_strains_in_the_plane_percent": [0.0, 0.0], "strain_along_the_growth_percent": -0.03, "mean_bonds_A": {"Zr–O": 2.096, "Hf–O": 2.083}, "mean_B_O_B_angles_degrees": {"in the plane": 146.9, "across the plane": 145.3}, "electronic_permittivity_r2scan": 4.13, "share_of_exact_exchange": 0.242, "orbitals_of_the_edges_r2scan": {"valence": {"O 2p": 0.983, "Hf 5p": 0.007, "Hf 4f": 0.008}, "conduction": {"O 2p": 0.035, "Zr 4d": 0.402, "Hf 5d": 0.56}}, "gap_eV": {"r²SCAN": 4.787, "HSE06": 5.883, "dielectric-dependent hybrid": 6.558, "that hybrid with spin–orbit coupling": 6.508}, "structure_before_relaxing_A": {"symbols": ["O", "O", "O", "O", "O", "O", "O", "O", "O", "O", "O", "O", "Zr", "Hf", "Hf", "Hf", "Ca", "Ca", "Ca", "Ca"], "cell": [[5.648, 0.0, 0.0], [0.0, 5.648, 0.0], [0.0, 0.0, 7.988]], "positions": [[1.2708, 1.5532, -0.199687], [4.0948, 1.2708, 0.199687], [1.5532, 4.3772, -0.199687], [4.3772, 4.0948, 0.199687], [0.282418, 0.0, 1.997], [2.541582, 2.824, 1.997], [1.2708, 1.5532, 4.193687], [4.0948, 1.2708, 3.794313], [1.5532, 4.3772, 4.193687], [4.3772, 4.0948, 3.794313], [-0.282418, 0.0, 5.991], [3.106418, 2.824, 5.991], [0.0, 0.0, 0.0], [2.824, 2.824, 0.0], [0.0, 0.0, 3.994], [2.824, 2.824, 3.994], [2.824, 0.0, 1.997], [0.0, 2.824, 1.997], [2.824, 0.0, 5.991], [0.0, 2.824, 5.991]]}, "structure_after_relaxing_A": {"symbols": ["O", "O", "O", "O", "O", "O", "O", "O", "O", "O", "O", "O", "Zr", "Hf", "Hf", "Hf", "Ca", "Ca", "Ca", "Ca"], "cell": [[5.648, 0.0, 0.0], [0.0, 5.648, 0.0], [-0.001855, 0.005877, 7.985278]], "positions": [[1.127236, 1.71018, 7.5447], [3.939558, 1.128748, 0.439665], [1.706587, 4.525129, 7.545613], [4.518909, 3.943697, 0.440578], [0.586952, 0.217951, 2.005781], [2.241248, 3.037347, 1.997139], [1.132701, 1.692105, 4.429077], [3.956896, 1.138563, 3.558217], [1.689249, 4.515314, 4.427061], [4.513444, 3.961772, 3.556202], [5.059192, -0.212074, 5.979497], [3.404896, 2.61653, 5.988139], [0.0, -0.0, -0.0], [2.824, 2.824, -0.0], [-0.000928, 0.002938, 3.992639], [2.823072, 2.826938, 3.992639], [2.881952, -0.255074, 2.002145], [-0.058531, 2.570894, 2.003395], [2.764192, 0.26095, 5.983133], [0.056676, 3.082983, 5.981883]]}}, {"material": "YScO₃", "is_an_ordered_model_of_an_alloy": false, "strains_along_the_cell_vectors_in_the_plane_percent": [1.33, 1.33], "principal_strains_in_the_plane_percent": [1.33, 1.33], "strain_along_the_growth_percent": -0.94, "mean_bonds_A": {"Sc–O": 2.111}, "mean_B_O_B_angles_degrees": {"in the plane": 141.9, "across the plane": 135.7}, "electronic_permittivity_r2scan": 4.36, "share_of_exact_exchange": 0.229, "orbitals_of_the_edges_r2scan": {"valence": {"O 2p": 0.988, "Y 4d": 0.007}, "conduction": {"O 2p": 0.058, "Sc 3d": 0.814, "Y 4d": 0.128}}, "gap_eV": {"r²SCAN": 4.738, "HSE06": 5.977, "dielectric-dependent hybrid": 6.518, "that hybrid with spin–orbit coupling": 6.516}, "structure_before_relaxing_A": {"symbols": ["O", "O", "O", "O", "O", "O", "O", "O", "O", "O", "O", "O", "Sc", "Sc", "Sc", "Sc", "Y", "Y", "Y", "Y"], "cell": [[5.648, 0.0, 0.0], [0.0, 5.648, 0.0], [0.0, 0.0, 7.820867]], "positions": [[1.2708, 1.5532, -0.195517], [4.0948, 1.2708, 0.195517], [1.5532, 4.3772, -0.195517], [4.3772, 4.0948, 0.195517], [0.282406, 0.0, 1.955217], [2.541594, 2.824, 1.955217], [1.2708, 1.5532, 4.105951], [4.0948, 1.2708, 3.714916], [1.5532, 4.3772, 4.105951], [4.3772, 4.0948, 3.714916], [-0.282406, 0.0, 5.86565], [3.106406, 2.824, 5.86565], [0.0, 0.0, 0.0], [2.824, 2.824, 0.0], [0.0, 0.0, 3.910433], [2.824, 2.824, 3.910433], [2.824, 0.0, 1.955217], [0.0, 2.824, 1.955217], [2.824, 0.0, 5.86565], [0.0, 2.824, 5.86565]]}, "structure_after_relaxing_A": {"symbols": ["O", "O", "O", "O", "O", "O", "O", "O", "O", "O", "O", "O", "Sc", "Sc", "Sc", "Sc", "Y", "Y", "Y", "Y"], "cell": [[5.648, 0.0, 0.0], [0.0, 5.648, 0.0], [0.0, 0.0, 7.808523]], "positions": [[1.085715, 1.745296, 7.301602], [3.909715, 1.078704, 0.506922], [1.738285, 4.569296, 7.301602], [4.562285, 3.902704, 0.506922], [0.724849, 0.325546, 1.952131], [2.099151, 3.149546, 1.952131], [1.085715, 1.745296, 4.411183], [3.909715, 1.078704, 3.39734], [1.738285, 4.569296, 4.411183], [4.562285, 3.902704, 3.39734], [4.923151, -0.325546, 5.856392], [3.548849, 2.498454, 5.856392], [0.0, -0.0, -0.0], [2.824, 2.824, -0.0], [0.0, -0.0, 3.904262], [2.824, 2.824, 3.904262], [2.891456, -0.313166, 1.952131], [-0.067456, 2.510834, 1.952131], [2.756544, 0.313166, 5.856392], [0.067456, 3.137166, 5.856392]]}}], "superlattice": {"thicknesses_A": {"CaZr₀.₂₅Hf₀.₇₅O₃": 22.0, "YScO₃": 25.4}, "atoms_held": [1, 3, 6, 8, 11, 14, 17, 20, 23, 26, 29, 31, 34, 36, 39, 42, 45, 48, 51, 53, 56, 59, 63, 66, 70, 73, 76, 79, 82, 85, 89, 92, 95, 98, 102, 105, 108, 111, 115, 118], "structure_before_relaxing_A": {"symbols": ["O", "O", "O", "O", "O", "O", "O", "O", "O", "O", "O", "O", "O", "O", "O", "O", "O", "O", "O", "O", "O", "O", "O", "O", "O", "O", "O", "O", "O", "O", "O", "O", "O", "Zr", "Zr", "Zr", "Hf", "Hf", "Hf", "Hf", "Hf", "Hf", "Hf", "Hf", "Ca", "Ca", "Ca", "Ca", "Ca", "Ca", "Ca", "Ca", "Ca", "Ca", "Ca", "O", "O", "O", "O", "O", "O", "O", "O", "O", "O", "O", "O", "O", "O", "O", "O", "O", "O", "O", "O", "O", "O", "O", "O", "O", "O", "O", "O", "O", "O", "O", "O", "O", "O", "O", "O", "O", "O", "O", "Sc", "Sc", "Sc", "Sc", "Sc", "Sc", "Sc", "Sc", "Sc", "Sc", "Sc", "Sc", "Sc", "Y", "Y", "Y", "Y", "Y", "Y", "Y", "Y", "Y", "Y", "Y", "Y", "Y"], "cell": [[5.648, 0.0, 0.0], [0.0, 5.648, 0.0], [-0.005101, 0.016162, 47.337214]], "positions": [[1.12399, 1.720465, 46.896636], [1.127236, 1.71018, 7.5447], [1.125381, 1.716057, 15.529978], [3.937703, 1.134625, 8.424943], [3.935848, 1.140502, 16.410221], [1.703341, 4.535414, 46.897549], [1.706587, 4.525129, 7.545613], [1.704732, 4.531006, 15.530891], [4.517054, 3.949574, 8.425856], [4.515199, 3.955451, 16.411134], [0.586952, 0.217951, 2.005781], [0.585097, 0.223828, 9.991059], [0.583242, 0.229705, 17.976337], [2.241248, 3.037347, 1.997139], [2.239393, 3.043224, 9.982417], [2.237538, 3.049101, 17.967695], [1.132701, 1.692105, 4.429077], [1.130846, 1.697982, 12.414355], [1.128991, 1.703859, 20.399633], [3.956896, 1.138563, 3.558217], [3.955041, 1.14444, 11.543495], [3.953186, 1.150317, 19.528773], [1.689249, 4.515314, 4.427061], [1.687394, 4.521191, 12.412339], [1.685539, 4.527068, 20.397617], [4.513444, 3.961772, 3.556202], [4.511589, 3.967649, 11.54148], [4.509734, 3.973526, 19.526758], [5.059192, 5.435926, 5.979497], [5.057337, 5.441803, 13.964775], [3.404896, 2.61653, 5.988139], [3.403041, 2.622407, 13.973417], [3.401186, 2.628284, 21.958695], [0.0, 0.0, -0.0], [5.646145, 0.005877, 7.985278], [5.64429, 0.011754, 15.970556], [2.822145, 2.829877, 7.985278], [2.82029, 2.835754, 15.970556], [5.647072, 0.002938, 3.992639], [5.645217, 0.008815, 11.977917], [5.643362, 0.014692, 19.963195], [2.823072, 2.826938, 3.992639], [2.821217, 2.832815, 11.977917], [2.819362, 2.838692, 19.963195], [2.881952, 5.392926, 2.002145], [2.880097, 5.398803, 9.987423], [2.878242, 5.40468, 17.972701], [5.589469, 2.570894, 2.003395], [5.587614, 2.576771, 9.988673], [5.585759, 2.582648, 17.973951], [2.764192, 0.26095, 5.983133], [2.762337, 0.266827, 13.968411], [0.056676, 3.082983, 5.981883], [0.054821, 3.08886, 13.967161], [0.052966, 3.094737, 21.952439], [1.080614, 1.761458, 23.404724], [1.080614, 1.761458, 31.213247], [1.080614, 1.761458, 39.02177], [3.904614, 1.094866, 24.418567], [3.904614, 1.094866, 32.22709], [3.904614, 1.094866, 40.035613], [3.909715, 1.078704, 0.506922], [1.733184, 4.585458, 23.404724], [1.733184, 4.585458, 31.213247], [1.733184, 4.585458, 39.02177], [4.557184, 3.918866, 24.418567], [4.557184, 3.918866, 32.22709], [4.557184, 3.918866, 40.035613], [4.562285, 3.902704, 0.506922], [0.719748, 0.341708, 25.863776], [0.719748, 0.341708, 33.672299], [0.719748, 0.341708, 41.480822], [2.09405, 3.165708, 25.863776], [2.09405, 3.165708, 33.672299], [2.09405, 3.165708, 41.480822], [1.080614, 1.761458, 28.322828], [1.080614, 1.761458, 36.131351], [1.080614, 1.761458, 43.939874], [3.904614, 1.094866, 27.308985], [3.904614, 1.094866, 35.117508], [3.904614, 1.094866, 42.926031], [1.733184, 4.585458, 28.322828], [1.733184, 4.585458, 36.131351], [1.733184, 4.585458, 43.939874], [4.557184, 3.918866, 27.308985], [4.557184, 3.918866, 35.117508], [4.557184, 3.918866, 42.926031], [4.91805, 5.338616, 21.959514], [4.91805, 5.338616, 29.768037], [4.91805, 5.338616, 37.57656], [4.91805, 5.338616, 45.385083], [3.543748, 2.514616, 29.768037], [3.543748, 2.514616, 37.57656], [3.543748, 2.514616, 45.385083], [5.642899, 0.016162, 23.911645], [5.642899, 0.016162, 31.720168], [5.642899, 0.016162, 39.528691], [2.818899, 2.840162, 23.911645], [2.818899, 2.840162, 31.720168], [2.818899, 2.840162, 39.528691], [2.824, 2.824, -0.0], [5.642899, 0.016162, 27.815907], [5.642899, 0.016162, 35.62443], [5.642899, 0.016162, 43.432953], [2.818899, 2.840162, 27.815907], [2.818899, 2.840162, 35.62443], [2.818899, 2.840162, 43.432953], [2.886355, 5.350996, 25.863776], [2.886355, 5.350996, 33.672299], [2.886355, 5.350996, 41.480822], [5.575443, 2.526996, 25.863776], [5.575443, 2.526996, 33.672299], [5.575443, 2.526996, 41.480822], [2.751443, 0.329328, 21.959514], [2.751443, 0.329328, 29.768037], [2.751443, 0.329328, 37.57656], [2.751443, 0.329328, 45.385083], [0.062355, 3.153328, 29.768037], [0.062355, 3.153328, 37.57656], [0.062355, 3.153328, 45.385083]]}, "structure_after_relaxing_A": {"symbols": ["O", "O", "O", "O", "O", "O", "O", "O", "O", "O", "O", "O", "O", "O", "O", "O", "O", "O", "O", "O", "O", "O", "O", "O", "O", "O", "O", "O", "O", "O", "O", "O", "O", "Zr", "Zr", "Zr", "Hf", "Hf", "Hf", "Hf", "Hf", "Hf", "Hf", "Hf", "Ca", "Ca", "Ca", "Ca", "Ca", "Ca", "Ca", "Ca", "Ca", "Ca", "Ca", "O", "O", "O", "O", "O", "O", "O", "O", "O", "O", "O", "O", "O", "O", "O", "O", "O", "O", "O", "O", "O", "O", "O", "O", "O", "O", "O", "O", "O", "O", "O", "O", "O", "O", "O", "O", "O", "O", "O", "Sc", "Sc", "Sc", "Sc", "Sc", "Sc", "Sc", "Sc", "Sc", "Sc", "Sc", "Sc", "Sc", "Y", "Y", "Y", "Y", "Y", "Y", "Y", "Y", "Y", "Y", "Y", "Y", "Y"], "cell": [[5.648, 0.0, 0.0], [0.0, 5.648, 0.0], [-0.005101, 0.016162, 47.337214]], "positions": [[1.120545, 1.652007, 46.790347], [1.127236, 1.71018, 7.5447], [1.124485, 1.722309, 15.537122], [3.937703, 1.134625, 8.424943], [3.94302, 1.149213, 16.411532], [1.663264, 4.493322, 46.792971], [1.706587, 4.525129, 7.545613], [1.707854, 4.53523, 15.528557], [4.517054, 3.949574, 8.425856], [4.515615, 3.960176, 16.402425], [0.561268, 0.226293, 2.006052], [0.585097, 0.223828, 9.991059], [0.595295, 0.23, 17.978206], [2.25998, 3.053101, 2.011015], [2.239393, 3.043224, 9.982417], [2.233062, 3.064199, 17.971886], [1.12191, 1.702961, 4.420815], [1.130846, 1.697982, 12.414355], [1.189198, 1.675792, 20.442051], [3.94488, 1.129743, 3.569484], [3.955041, 1.14444, 11.543495], [3.979836, 1.160716, 19.509466], [1.690836, 4.528823, 4.421099], [1.687394, 4.521191, 12.412339], [1.75569, 4.582365, 20.456681], [4.5251, 3.95868, 3.574298], [4.511589, 3.967649, 11.54148], [4.54172, 3.974128, 19.481958], [5.055612, 5.43935, 5.984839], [5.057337, 5.441803, 13.964775], [3.402841, 2.616974, 5.992969], [3.403041, 2.622407, 13.973417], [3.45178, 2.555678, 21.908407], [-0.052132, -0.024521, 0.032993], [5.646145, 0.005877, 7.985278], [5.648885, 0.010663, 15.971863], [2.822145, 2.829877, 7.985278], [2.821025, 2.840405, 15.971159], [5.636084, 0.007751, 4.008559], [5.645217, 0.008815, 11.977917], [5.641626, 0.013463, 19.973569], [2.824662, 2.829028, 3.982974], [2.821217, 2.832815, 11.977917], [2.852674, 2.861841, 19.966166], [2.839949, 5.381473, 2.035332], [2.880097, 5.398803, 9.987423], [2.886996, 5.417211, 17.967007], [5.639213, 2.589842, 2.046557], [5.587614, 2.576771, 9.988673], [5.591161, 2.57451, 17.945852], [2.761411, 0.266619, 5.984472], [2.762337, 0.266827, 13.968411], [0.052359, 3.083812, 5.984257], [0.054821, 3.08886, 13.967161], [0.063564, 3.086635, 22.038666], [1.18302, 1.672074, 23.415834], [1.080614, 1.761458, 31.213247], [1.07808, 1.760976, 39.022987], [3.939543, 1.088347, 24.362924], [3.904614, 1.094866, 32.22709], [3.905774, 1.091513, 40.029165], [3.829615, 0.964834, 0.360646], [1.801592, 4.602527, 23.467241], [1.733184, 4.585458, 31.213247], [1.73255, 4.582317, 39.01866], [4.572657, 3.915438, 24.42739], [4.557184, 3.918866, 32.22709], [4.555083, 3.918343, 40.03548], [4.649133, 3.806727, 0.378289], [0.723398, 0.327521, 25.868972], [0.719748, 0.341708, 33.672299], [0.728151, 0.335721, 41.472932], [2.100539, 3.156295, 25.865811], [2.09405, 3.165708, 33.672299], [2.095286, 3.160259, 41.477849], [1.087119, 1.751218, 28.323222], [1.080614, 1.761458, 36.131351], [1.097023, 1.738856, 43.941699], [3.916718, 1.096684, 27.275929], [3.904614, 1.094866, 35.117508], [3.923705, 1.0942, 42.908688], [1.72809, 4.571251, 28.33393], [1.733184, 4.585458, 36.131351], [1.738023, 4.57564, 43.934], [4.564769, 3.909078, 27.316641], [4.557184, 3.918866, 35.117508], [4.566705, 3.910817, 42.923228], [4.958808, 5.419491, 21.910253], [4.91471, 5.337738, 29.767827], [4.91805, 5.338616, 37.57656], [4.923924, 5.338022, 45.37131], [3.546555, 2.506905, 29.766509], [3.543748, 2.514616, 37.57656], [3.54315, 2.509389, 45.374885], [5.681777, -0.010001, 23.91604], [5.642899, 0.016162, 31.720168], [5.644034, 0.013244, 39.522223], [2.820959, 2.839301, 23.918812], [2.818899, 2.840162, 31.720168], [2.817813, 2.837602, 39.526359], [2.863038, 2.807857, 0.028391], [5.645225, 0.007945, 27.814397], [5.642899, 0.016162, 35.62443], [5.655395, 0.001995, 43.409774], [2.823536, 2.837318, 27.81482], [2.818899, 2.840162, 35.62443], [2.826079, 2.832922, 43.430308], [2.896555, 5.347559, 25.82652], [2.886355, 5.350996, 33.672299], [2.894182, 5.344893, 41.475991], [5.577984, 2.514894, 25.872774], [5.575443, 2.526996, 33.672299], [5.575382, 2.519444, 41.470681], [2.753348, 0.350114, 22.048176], [2.746745, 0.325506, 29.768547], [2.751443, 0.329328, 37.57656], [2.730397, 0.333196, 45.400488], [0.065245, 3.151718, 29.761812], [0.062355, 3.153328, 37.57656], [0.069911, 3.124598, 45.383951]]}}, "run_times": ["r²SCAN relaxation of a strained layer in the DFT code, 4 runs (20 atoms): 22 to 139 s each on 16 vCPUs (AMD EPYC).", "r²SCAN bands and permittivity of a strained layer in the DFT code, 2 runs (20 atoms): 45 to 99 s each on 16 vCPUs (AMD EPYC).", "r²SCAN, HSE06, dielectric-dependent hybrid and spin–orbit levels of a strained layer in the DFT code, 2 runs (20 atoms): 148 to 194 s each on 16 vCPUs (AMD EPYC).", "r²SCAN relaxation of the superlattice (120 atoms): 471 s on 16 vCPUs (Intel Xeon)."]}